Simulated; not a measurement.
{"formula": "Cu2CdGeS4", "space_group": "I-42m", "property": "quasiparticle band gap", "method": {"name": "G₀W₀ from r²SCAN with the DFT code's correction for the incomplete basis, without phonons or spin–orbit coupling, but for the values that name the coupling", "program": "The DFT code, with the basis correction from", "known_error": "In our tests on 40 compounds of Cu, G₀W₀ from r²SCAN with the basis correction and the self-energy's diagonal alone missed 26 measured band gaps by 0.3 eV on average (by 14% in the median) and by 0.8 at worst, and was too wide in 6 and too narrow in 20. It lay from 0.19 eV below to 0.78 eV above the 14 measured optical gaps, which excitons can lower, and differed from them by 7% in the median. Spin–orbit coupling was included in those tests."}, "notes": ["For the gap with spin–orbit coupling, each band edge is moved as the coupling moves it in r²SCAN."], "structure": {"cell": {"a": 5.495, "c": 10.474}, "sites": [["Cu", "4d", 0, 0.5, 0.25], ["Cd", "2a", 0, 0, 0], ["Ge", "2b", 0, 0, 0.5], ["S", "8i", 0.2267, 0.2267, 0.3663]], "relaxed_in": "r²SCAN", "starting_structure": "a calculated one from the Alexandria database"}, "values": {"band_gap_eV": 1.55, "gap_type": "direct", "valence_top_at": "Γ", "conduction_bottom_at": "Γ", "least_direct_gap_eV": 1.55, "numerical_error_eV": 0.26, "quasiparticle_weight_at_valence_top": 0.7, "quasiparticle_weight_at_conduction_bottom": 0.77, "gap_between_the_same_states_in_r²SCAN_eV": 0.79, "gap_between_the_same_states_with_bare_exchange_eV": 9.1, "band_gap_with_spin_orbit_eV": 1.52, "least_direct_gap_with_spin_orbit_eV": 1.52}, "measured": ["Measured on Cu2CdGeS4 (orthorhombic wurtzite-like, Pmn21): band gap 2.05 eV (quoted from earlier experiment).", "Measured on Cu2CdGeS4 (Pmn21): band gap 2.04 eV (powder, external quantum efficiency edge).", "Measured on Cu2CdGeS4 (orthorhombic, Pmn21): band gap 2.05 eV.", "Measured on Cu2CdGeS4 (wurtz-stannite, Pmn21): band gap 2.0 eV (300 K, average or recommended value)."], "ground_state": {"method": "r²SCAN", "program": "dft", "energy_above_hull_meV_per_atom": 0, "band_gap_eV": 0.76, "magnetic_order": "none"}, "notes_on_the_results": {"notes": ["On 75 k-points, with the screening and the empty bands cut off at 100 eV, G₀W₀'s gap is an unconverged 1.14 eV between the final edge states. Extrapolating the mesh, from 32 and 75 points, changes that by +0.06 eV. The DFT code's own correction for the incomplete basis, taken from two further runs on that finer mesh, one without it and one with it and with the program's own choice of bands and screening cutoff, changes it by +0.34 eV. The numerical error is about ±0.26 eV, mostly from the basis. The basis's share of that error isn't measured for this crystal, but is taken as 40% of the correction, and at least 0.25 eV.", "The compact d levels of Cu converge very slowly with the basis in GW, so where they form a band edge, the gap rests on the DFT code's correction for that basis, and may be off by a few tenths of an eV.", "As is usual, this G₀W₀ takes only the self-energy's diagonal, and linearises the quasiparticle equation. The weights Z are from the runs without the basis correction.", "The DFT code gives the quasiparticle levels and their correction for the basis, and our own scripts extrapolate them in k-points and interpolate them onto a denser mesh of k-points."]}, "run_times": {"this_property": ["G₀W₀@r²SCAN quasiparticle energies with their ground state (8 atoms, 32 k-points, 407 bands, 100 eV screening cutoff): 19 s on 4 vCPUs (AMD EPYC).", "G₀W₀@r²SCAN quasiparticle energies with their ground state (8 atoms, 75 k-points, 407 bands, 100 eV screening cutoff): 20 s on 16 vCPUs (AMD EPYC).", "r²SCAN single point with band energies (8 atoms, 147 k-points, bands at 11 k-points): 10 s on 4 vCPUs (AMD EPYC).", "G₀W₀@r²SCAN quasiparticle energies without the basis correction, with their ground state (8 atoms, 75 k-points, 407 bands, 100 eV screening cutoff): 36 s on 4 vCPUs (Intel Xeon).", "G₀W₀@r²SCAN quasiparticle energies with the basis correction, with their ground state (8 atoms, 75 k-points, 262 bands, 100 eV screening cutoff): 41 s on 4 vCPUs (Intel Xeon).", "r²SCAN+SOC single point with band energies (8 atoms, 5×5×5 k-mesh, with a search for the band edges over many further k-points): 11 s on 16 vCPUs (AMD EPYC).", "Together these used 15 vCPU-minutes."]}}